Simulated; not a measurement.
{"property": "segregation of a dopant, solute or vacancy to a planar fault", "host": "Cu", "host_structure": "fcc", "fault": "coherent twin boundary on (1 1 1)", "guest": "Cd on a site of Cu", "series": ["Guests on sites of Cu at the coherent twin boundary on (1 1 1) in fcc Cu"], "definition": "A segregation energy is that of the cell with the guest at a site, less that with it at the reference, 8.3 Å from the fault's middle. A negative one means that the fault binds the guest.", "method": "r²SCAN, with plane waves and PAW, in a fixed periodic cell of 192 sites, in which the faults lie 17 Å apart and the guest 8.8 Å from its images. The learned potential PET-MAD, which knows no charge, relaxed 15 starts, with the guest or its neighbours pushed off each site. r²SCAN relaxed every atom, from each ideal site, keeping each start's symmetry. The plane waves faded out smoothly about a cutoff of 450 eV, with Gaussian smearing of 0.2 eV, and energies are taken to zero width. It was relaxed on 4×4×1 k-points, and its energy is on 7×7×2. The DFT code's search for lower electronic states ran on each final structure, on the coarser mesh, and included magnetic ones. PBEsol and RPBE repeated the main sites as single points on r²SCAN's structures, at 360 and 360 eV. The structures were scaled by 0.997 for PBEsol and 1.027 for RPBE, which brings the pure host to that functional's own volume. There is no spin–orbit coupling, and no vibration or temperature. Neighbours are listed out to 3.08 Å, or to 1.22 times the nearest one's distance if that is more.", "known_errors": "No segregation energy has been checked directly. The changes that they imply in an intrinsic fault's energy missed their check against four measured alloys of Cu and Ag, with 5 to 10% of solute: all fell, as measured, but the median error was 75% (8 mJ/m²), and the three of Cu fell too far. Wider or longer cells, or denser k-meshes, moved the energies of ten substitutional solutes in nonmagnetic elemental metals by 0.005 eV (5%) on average, and at most by 0.02. Larger cells weren't tried in compounds. A search with three times the starts and no symmetry changed one of 13 cases drawn at random, none of them an interstitial, by over 0.01 eV. That was Ni in TiN, by 0.06, which can leave its site in several directions. A metal's expansion is an estimate, corrected by the finer mesh's stress and a guessed stiffness, and can differ by 0.05 Å from its relaxed structure's.", "segregation_energy_on_the_site_nearest_the_fault's_middle_eV": {"r2SCAN": -0.028, "PBEsol": -0.029, "RPBE": -0.024}, "agreement": "The methods agree on the sign. They span 0.005, or 19% of their mean size.", "sites": [{"height_ang": 0.0, "segregation_energy_eV": {"r2SCAN": -0.028, "PBEsol": -0.029, "RPBE": -0.024}, "r2SCAN": {"without_the_guest": {"stacking": "hexagonal", "neighbours_ang": "12 Cu at 2.530", "bader_charge_e": 0.0}, "neighbours_ang": "6 Cu at 2.599, 6 Cu at 2.621", "move_off_the_site_ang": 0.0, "bader_charge_e": 0.19, "segregation_on_the_coarser_mesh_eV": -0.025}}, {"height_ang": -2.07, "segregation_energy_eV": {"r2SCAN": -0.013, "PBEsol": -0.014, "RPBE": -0.011}, "r2SCAN": {"without_the_guest": {"stacking": "cubic", "neighbours_ang": "9 Cu at 2.528, 3 Cu at 2.532", "bader_charge_e": 0.0}, "neighbours_ang": "6 Cu at 2.598, 6 Cu at 2.618", "move_off_the_site_ang": 0.0, "bader_charge_e": 0.19, "segregation_on_the_coarser_mesh_eV": -0.011}}, {"height_ang": -4.13, "segregation_energy_eV": {"r2SCAN": 0.001}, "r2SCAN": {"without_the_guest": {"stacking": "cubic", "neighbours_ang": "12 Cu at 2.528", "bader_charge_e": 0.0}, "neighbours_ang": "6 Cu at 2.598, 6 Cu at 2.617", "move_off_the_site_ang": 0.0, "bader_charge_e": 0.19, "segregation_on_the_coarser_mesh_eV": 0.001}}, {"height_ang": -6.2, "segregation_energy_eV": {"r2SCAN": 0.0}, "r2SCAN": {"without_the_guest": {"stacking": "cubic", "neighbours_ang": "12 Cu at 2.528", "bader_charge_e": 0.0}, "neighbours_ang": "6 Cu at 2.598, 6 Cu at 2.617", "move_off_the_site_ang": 0.0, "bader_charge_e": 0.19, "segregation_on_the_coarser_mesh_eV": -0.001}}, {"height_ang": -8.26, "role": "the reference", "stands_at_eV": 0.0, "r2SCAN": {"without_the_guest": {"stacking": "cubic", "neighbours_ang": "12 Cu at 2.528", "bader_charge_e": 0.0}, "neighbours_ang": "6 Cu at 2.598, 6 Cu at 2.617", "move_off_the_site_ang": 0.0, "bader_charge_e": 0.19}}], "change_in_the_fault's_energy_for_each_percent_of_those_sites_mJ_per_m2": {"about": "It's an estimate for dilute guests spread at random, with no segregation. One part sums the energies on the 5 atomic planes of Cu nearest the fault, and is uncertain by about 0.7, from the reference alone. The other is from the fault's own stress, as each per cent changes the lattice by +0.248%, taken as alike along all axes.", "r2SCAN": -1.1, "its_parts": {"from_the_sites": -1.5, "from_the_lattice": 0.4}}, "relaxation_volume_at_the_reference_from_the_cell's_pressure_r2SCAN_ang3": 8.5, "clean_fault_r2SCAN": {"energy_mJ_per_m2": 24.3, "expansion_along_the_normal_ang": 0.01, "volume_for_each_site_ang3": 11.43}, "perfect_crystal_r2SCAN": {"space_group": "Fm-3m (225)", "unstrained_cell_to_which_the_indices_refer": {"a_ang": 3.576, "b_ang": 3.576, "c_ang": 3.576, "alpha": 90.0, "beta": 90.0, "gamma": 90.0}, "bulk_modulus_at_fixed_shape_and_sites_GPa": 162}, "structures_r2SCAN": {"about": "The atoms are those nearest the guest, in Å from it, with z along the fault's normal.", "cell_ang": [[7.585, -4.379, 0.0], [0.0, 8.759, 0.0], [0.0, 0.0, 33.043]], "at_a_height_of_0.0_ang": ["Cd 0.000 0.000 0.000", "Cu 1.308 2.246 0.000", "Cu 2.599 0.010 0.000", "Cu -1.291 -2.255 0.000", "Cu 1.291 -2.255 0.000", "Cu -2.599 0.010 0.000", "Cu -1.308 2.246 0.000", "Cu -1.302 0.752 -2.147", "Cu -1.302 0.752 2.147", "Cu 0.000 -1.503 -2.147", "Cu 0.000 -1.503 2.147", "Cu 1.302 0.752 -2.147", "Cu 1.302 0.752 2.147", "Cu -2.517 -1.453 -2.078", "Cu -2.517 -1.453 2.078", "Cu 2.517 -1.453 -2.078", "Cu 2.517 -1.453 2.078", "Cu 0.000 2.906 -2.078", "Cu 0.000 2.906 2.078", "Cu -3.785 -2.185 0.000", "Cu 0.000 4.371 0.000", "Cu 3.785 -2.185 0.000", "Cu -2.545 2.926 -2.086", "Cu -2.545 2.926 2.086", "Cu 1.262 -3.667 -2.086", "Cu 1.262 -3.667 2.086", "Cu -1.265 -0.730 -4.171", "Cu -1.265 -0.730 4.171", "Cu 0.000 1.461 -4.171", "Cu 0.000 1.461 4.171"], "at_the_reference": ["Cd 0.000 0.000 0.000", "Cu 1.299 2.250 0.000", "Cu 2.598 0.000 0.000", "Cu -1.299 -2.250 0.000", "Cu 1.299 -2.250 0.000", "Cu -2.598 0.000 0.000", "Cu -1.299 2.250 0.000", "Cu 1.302 0.752 -2.142", "Cu -1.302 -0.752 2.142", "Cu 1.302 -0.752 2.142", "Cu 0.000 -1.504 -2.142", "Cu 0.000 1.504 2.142", "Cu -1.302 0.752 -2.142", "Cu 2.519 1.454 2.075", "Cu -2.519 -1.454 -2.075", "Cu 0.000 -2.909 2.075", "Cu 2.519 -1.454 -2.075", "Cu -2.519 1.454 2.075", "Cu 0.000 2.909 -2.075", "Cu 3.793 2.190 0.000", "Cu 0.000 4.379 0.000", "Cu 3.793 -2.190 0.000", "Cu 2.544 -2.926 2.081", "Cu 1.262 -3.666 -2.081", "Cu -1.262 3.666 2.081", "Cu -2.544 2.926 -2.081", "Cu 1.265 0.730 4.167", "Cu -1.265 -0.730 -4.167", "Cu 0.000 -1.461 4.167", "Cu 1.265 -0.730 -4.167"]}, "run_times": ["r²SCAN relaxation of the perfect crystal, in the DFT code (1 atoms): 12 s on 8 vCPUs (AMD EPYC).", "r²SCAN relaxation of a fault, with single points of it and of the perfect crystal, in the DFT code, in which at least one calculation stopped for want of memory (16 atoms): 551 s on 16 vCPUs (AMD EPYC).", "a search of a guest's sites and forms on the learned potential PET-MAD (192 atoms): 75 s on 16 vCPUs (AMD EPYC).", "r²SCAN runs of the wide cell without a guest, in the DFT code, 2 runs (192 atoms): 57 to 359 s each on 16 vCPUs (AMD EPYC).", "r²SCAN relaxation and single point of a guest at one site, in the DFT code, 5 runs (192 atoms): 1,471 to 2,017 s each on 16 vCPUs (AMD EPYC).", "PBEsol search for the perfect crystal's volume, in the DFT code (1 atoms): 4 s on 8 vCPUs (AMD EPYC).", "PBEsol single points on r²SCAN's structures, in the DFT code, 3 runs (192 atoms): 478 to 774 s each on 16 vCPUs (AMD EPYC).", "RPBE search for the perfect crystal's volume, in the DFT code (1 atoms): 6 s on 8 vCPUs (AMD EPYC).", "RPBE single points on r²SCAN's structures, in the DFT code, 3 runs (192 atoms): 394 to 728 s each on 16 vCPUs (AMD EPYC)."]}